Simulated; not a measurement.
{"formula": "Li3ErSc2Se6", "space_group": "C2/m", "property": "relaxed structure and formation energy", "method": {"name": "r²SCAN", "program": "our DFT code", "known_error": "On compounds of trivalent lanthanides with 4f in the core in our tests, it missed measured volumes by 1.5% and five formation enthalpies by 0.1 eV per atom on average. Its competing phases and elements may have used any of our builds. Put on one zero, their energies agreed within 0.13 meV per atom in nine of ten, but about one magnetic run in fifty ended in another state."}, "notes": ["A learned potential took the relaxation's first steps, and DFT finished it. No distortion of lower symmetry was looked for, except any that an order of spins or orbitals brings, so the crystal may be unstable against one.", "The hull is built from a list of measured and predicted phases of these elements, in the same method. Most of those were relaxed by a learned potential and then loosely by DFT, which in a few left the potential's cell as it was.", "A label such as Li1 counts that element's sites, in the structure's order.", "The formation energy is relative to bcc Li, hcp Er (taken without spin, though weak 5d moments would lower that metal by about 20 meV per atom in r²SCAN with 4f frozen), hcp Sc (ferromagnetic in r²SCAN, unlike the real metal; the moments lower that metal by about 40 meV per Sc atom) and trigonal Se.", "Our list of phases has no other structure of this formula, so none was compared.", "Er is calculated as trivalent, with its 4f electrons held in the core, so their moment and levels are left out. Its PAW file is pslibrary's, regenerated with an added f projector that was set by agreement with VASP.", "Holding 4f in the core leaves false steps in formation energy from one lanthanide to the next. The energy above the hull mostly cancels these steps. A frozen 4f shell overstates the lanthanides' contraction. In our r²SCAN tests against measured cells, insulators' volumes were typically 2% too large with Pr or Nd and 1 to 2% too small with Dy to Tm, against 0.5% too large with Y, La or Lu.", "The gap in r²SCAN is typically 20 to 30% too narrow, by our tests."], "values": {"formation_energy_eV_per_atom": -1.87, "energy_above_hull_meV_per_atom": 4, "band_gap_eV": 1.65, "gap_is_direct": false, "least_direct_gap_eV": 2.21, "density_g_per_cm3": 4.88, "volume_Å3_per_atom": 21.31, "magnetic_order_without_4f_moments": "none", "dimensions_of_bonding": 3, "is_polar": false, "nearest_neighbours_Å": {"Sc–Se": 2.72, "Li–Se": 2.74, "Er–Se": 2.8}, "neighbours": {"Li1": "6 Se (2 at 2.74 and 4 at 2.82 Å) [LiSe₆ octahedron]", "Li2": "6 Se (2 at 2.74, 2 at 2.82 and 2 at 2.83 Å) [LiSe₆ octahedron]", "Er": "6 Se (4 at 2.80 and 2 at 2.81 Å) [ErSe₆ octahedron]", "Sc": "6 Se (4 at 2.72 and 2 at 2.73 Å) [ScSe₆ octahedron]", "Se1": "2 Sc at 2.73 Å, 3 Li (1 at 2.74 and 2 at 2.83 Å) and 1 Er at 2.81 Å", "Se2": "2 Sc at 2.72 Å, 3 Li (1 at 2.74 and 2 at 2.82 Å) and 1 Er at 2.80 Å"}, "shortest_distances_of_other_pairs_Å": {"Li–Li": 3.91, "Sc–Sc": 3.91, "Er–Sc": 3.91, "Li–Sc": 3.92, "Li–Er": 3.93}, "lowest_mixture_of_other_formulas": [{"formula": "LiScSe2", "space_group": "R-3m", "share_of_atoms": 0.667, "formation_energy_eV_per_atom": -1.831, "structure_is_by_analogy": true}, {"formula": "LiErSe2", "space_group": "R-3m", "share_of_atoms": 0.333, "formation_energy_eV_per_atom": -1.961, "structure_is_from": "the Materials Project"}], "energy_above_that_mixture_meV_per_atom": 4}, "structure": {"cell": {"a": 6.78, "b": 11.745, "c": 6.81, "beta": 109.38}, "sites": [["Li", "2a", 0, 0, 0], ["Li", "4g", 0, 0.3327, 0], ["Er", "2d", 0, 0.5, 0.5], ["Sc", "4h", 0, 0.1667, 0.5], ["Se", "4i", 0.2384, 0, 0.7447], ["Se", "8j", 0.2472, 0.1716, 0.2566]], "relaxed_in": "r²SCAN", "before_relaxation": {"source": "a calculated one from the Alexandria database", "space_group": "C2/m", "cell": {"a": 6.798, "b": 11.777, "c": 6.825, "beta": 109.42}, "sites": [["Li", "2a", 0, 0, 0], ["Li", "4g", 0, 0.334, 0], ["Er", "2d", 0, 0.5, 0.5], ["Sc", "4h", 0, 0.1669, 0.5], ["Se", "4i", 0.2386, 0, 0.7465], ["Se", "8j", 0.2463, 0.1718, 0.2548]]}}, "notes_on_the_results": {"notes": ["Through its 6 Se, each Li shares edges with 6 Li, 2 Er and 4 Sc, and corners with 2 Er and 4 Sc. Through its 6 Se, Er shares edges with 6 Li and 6 Sc, and corners with 6 Li. Through its 6 Se, Sc shares edges with 6 Li, 3 Er and 3 Sc, and corners with 6 Li.", "No moments survive from a start with parallel spins.", "The band gap is indirect, from Γ to the zone-boundary point k = (0, 1, 0). The least direct gap lies at a point near k = (0, 0.75, 0). Here k is in the reciprocal axes of the conventional cell."]}, "run_times": {"relaxation_and_ground_state": ["The learned potential PET-OMat, first guess at the structure, which DFT may not use (12 atoms): 7 s on 4 vCPUs (Intel Xeon).", "Our DFT code, r²SCAN single point, 2 runs (12 atoms): 19 s (36 k-points, spin-polarised) and 49 s (180 k-points) on 4 vCPUs (Intel Xeon).", "Our DFT code, r²SCAN relaxation (12 atoms, 36 k-points, 6 steps): 21 s on 4 vCPUs (Intel Xeon).", "Our DFT code, r²SCAN single point with band energies (12 atoms, 36 k-points, bands at 68 k-points): 4 s on 16 vCPUs (AMD EPYC).", "Our DFT code, r²SCAN single point with band energies (12 atoms, 36 k-points, bands at 28 k-points): 24 s on 4 vCPUs (Intel Xeon).", "Together these used 9.1 vCPU-minutes."]}}